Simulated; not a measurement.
{"formula": "W2FeRh9", "space_group": "P4/mmm", "property": "plasma frequency and Fermi velocity", "method": {"name": "r²SCAN", "program": "The DFT code and BoltzTraP2 26.3.1", "known_error": "In our tests on 28 metals, its plasma frequencies missed the measured ones by 13% in the median and were mostly too high, most of all in the magnets Fe and FeSn, at 1.7 and 2.6 times the measured."}, "notes": ["BoltzTraP2 interpolated the bands from 5016 irreducible k-points. The sums over the Fermi surface are at 300 K, without spin–orbit coupling, averaged over magnetic domains. The plasma frequency is Drude's, unscreened. All electrons are taken to have one mean free path λ, which isn't calculated. Correlations that make electrons heavier are left out.", "These are the figures of the magnetic order that is given, and can change much with that order.", "The remaining notes are on the crystal's structure and ground state.", "r²SCAN puts the magnetic metals Cr, Fe and Co too low in energy beside many of their compounds, so one that has been made can seem unstable, most of all where that element is among its competing phases.", "r²SCAN can give a metal moments that are too large, or that the real one lacks, and can choose the wrong order."], "structure": {"cell": {"a": 3.82, "c": 11.448}, "sites": [["W", "2g", 0, 0, 0.3271], ["Fe", "1a", 0, 0, 0], ["Rh", "1c", 0.5, 0.5, 0], ["Rh", "2e", 0, 0.5, 0.5], ["Rh", "2h", 0.5, 0.5, 0.3347], ["Rh", "4i", 0, 0.5, 0.1692]], "relaxed_in": "r²SCAN", "starting_structure": "a calculated one from the Alexandria database"}, "values": {"plasma_frequency_eV": 4.01, "rms_fermi_velocity_1e5_m_per_s": 3.91, "resistivity_times_mean_free_path_1e-16_ohm_m2": 13.3, "lowest_plasma_frequency_eV": 3.75, "highest_plasma_frequency_eV": 4.14, "resistivity_times_mean_free_path_along_best_axis_1e-16_ohm_m2": 12.2, "resistivity_times_mean_free_path_along_worst_axis_1e-16_ohm_m2": 16.0}, "ground_state": {"method": "r²SCAN", "program": "dft", "energy_above_hull_meV_per_atom": 7, "magnetic_order": "antiferromagnetic"}, "notes_on_the_results": {"notes": ["The plasma frequency is 4.14 eV in the ab plane and 3.75 along c, with a root mean square of 4.01. On their own k-mesh, these sums have 0.56 states per eV and atom at the Fermi level.", "The resistivity times λ is 12.2 × 10⁻¹⁶ Ω m² in the ab plane and 16.0 along c, with a harmonic mean of 13.3."]}, "run_times": {"this_property": ["r²SCAN single point with band energies, 46 runs (24 atoms, 400 k-points, spin-polarised): from 63 s (bands at 55 k-points) to 5.0 min (bands at 238 k-points) on 16 vCPUs, summing to 93 min.", "BoltzTraP2, band interpolation and Boltzmann transport, 5 runs (24 atoms, 30 bands): from 6 s (113 irreducible k-points) to 46 s (1,921 irreducible k-points) on 4 vCPUs (AMD EPYC), summing to 80 s.", "BoltzTraP2, band interpolation and Boltzmann transport (24 atoms, 30 bands, 5,016 irreducible k-points): 91 s on 32 vCPUs (Intel Xeon).", "Together these used 26 vCPU-hours."]}}